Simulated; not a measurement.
{"formula": "Ti2V2Ga3", "space_group": "Cmmm", "property": "magnetic ground state among collinear orders", "method": {"name": "r²SCAN", "program": "dft", "known_error": "On metals of V to Ni other than oxides and halides in our tests, it told rightly whether a magnet has a net moment or is an antiferromagnet in 82 of 96, made strong magnets' net moments 14% too large on average, and gave moments to 13 of 22 that have no magnetic order. Its competing phases and elements may have used any of our builds. Put on one zero, their energies agreed within 0.13 meV per atom in nine of ten, but about one magnetic run in fifty ended in another state."}, "notes": ["The moments are spins alone, and a site's is that within a sphere whose radius is about 0.4 of its atom's shortest bond.", "The polarisation is averaged over about 0.1 eV."], "caution": "Some of these results are doubtful; see the notes after them.", "structure": {"cell": {"a": 4.158, "b": 18.566, "c": 2.661}, "sites": [["Ti", "4i", 0, 0.0733, 0], ["V", "4i", 0, 0.2139, 0], ["Ga", "2c", 0.5, 0, 0.5], ["Ga", "4j", 0, 0.3457, 0.5]], "relaxed_in": "r²SCAN", "starting_structure": "a calculated one from the Alexandria database"}, "values": {"magnetic_order": "ferromagnetic", "kind_of_order_is_decided_in_this_method": false, "net_moment_μB_per_formula_unit": 0.2, "magnetisation_T": 0.023, "site_moments_μB": {"V": 0.1}, "spin_polarisation_at_fermi_level_percent": 2}, "ground_state": {"method": "r²SCAN", "program": "dft", "energy_above_hull_meV_per_atom": 96}, "notes_on_the_results": {"notes": ["The magnetic order is undecided, since the lowest states are too close to rank with confidence. The values are for one of them. DFT often gives a metal weak moments that the real one lacks, so this one's may not be real.", "No state is clearly lower than this one, of those found from eight collinear starts. With the two compared states relaxed and with the full k-points, the best other state, which has no moments, lies 0.5 meV per V higher. One rougher run, whose opposed spins are slight within the atomic spheres, ended 0.1 meV per V below parallel spins, and isn't counted among the other states."]}}